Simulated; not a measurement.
{"formula": "Rb2Se2", "space_group": "P-62m", "property": "surface energy and band edges", "of": {"face": "(1 1 -2 0)", "terminations": ["half a plane of Rb, with 2 Rb at 0.28 Å and 6 Se at 1.73 Å beneath it as cut", "half a plane of Rb, with 2 Rb at 1.27 Å beneath it as cut"]}, "method": {"name": "r²SCAN+rVV10 on a slab", "program": "dft"}, "notes": ["The cut leaves half of one plane on each side, and a face that ends in a whole plane can have very different values.", "The cut breaks 13.2 Rb–Se (3.41 to 3.54 Å) bonds per nm², for the two new faces together.", "The slab's two sides differ, so its energy and stress are their means, and any pair of numbers is in the order of the terminations.", "The slab is bare and stoichiometric. A learned potential (PET-OMat) chose its cut.", "The remaining notes are on the crystal's structure and ground state.", "A real form can lie above another if it is made at high pressure or temperature. DFT can also misrank two forms, as r²SCAN puts rutile above anatase, and hcp Co above bcc.", "The gap in r²SCAN+rVV10 is typically 20 to 30% too narrow, by our tests."], "caution": "Some of these results are doubtful; see the notes after them.", "values": {"mean_surface_energy_J_per_m2": null, "ionisation_energy_eV": null, "electron_affinity_eV": null}, "structure": {"cell": {"a": 9.272, "c": 6.145}, "sites": [["Rb", "3f", 0.3134, 0, 0], ["Rb", "3g", 0.6479, 0, 0.5], ["Se", "2e", 0, 0, 0.3045], ["Se", "4h", "1/3", "2/3", 0.1969]], "relaxed_in": "r²SCAN+rVV10", "starting_structure": "a calculated one from the Materials Project", "slab": {"atoms": 120, "thickness_A": 23.2, "surface_cell": {"a": 12.29, "b": 16.06, "gamma": 90.0}}}, "ground_state": {"method": "r²SCAN+rVV10", "program": "dft", "energy_above_hull_meV_per_atom": 14, "magnetic_order": "none"}, "notes_on_the_results": {"notes": ["As cut, the slab has an electric field inside, from a polar cut or from charge that passes between its sides, and it wasn't relaxed. Another termination of this face needn't have one. Such a field tilts a slab's levels, and makes its energy depend on its thickness. So its figures are unreliable, and none is given as a value.", "The remaining notes are on the crystal's structure and ground state.", "The crystal lies 14 meV per atom above another structure of this formula, one built by analogy with a form of RbTe, in space group Pbam."], "on_the_method": {"known_error": "None applies, since it gives no value."}}, "run_times": {"this_property": ["The learned potential PET-OMat, first guess at the structure, which DFT may not use (12 atoms): 11 s on 4 vCPUs (AMD EPYC).", "The learned potential PET-OMat, screening and relaxations of candidate slabs, 3 runs (at most 128 atoms): from 49 s (1 face) to 4.3 min (11 faces) on 16 vCPUs, summing to 6.8 min.", "r²SCAN+rVV10 single point, 18 runs: from 14 s (12 atoms, 396 k-points) to 6.2 min (120 atoms, 20 k-points, cell with vacuum) on 16 vCPUs (AMD EPYC), summing to 24 min.", "r²SCAN+rVV10 single point, 6 runs: from 16 s (12 atoms, 36 k-points) to 25 s (36 atoms, 2 k-points, cell with vacuum) on 4 vCPUs (AMD EPYC), summing to 1.9 min.", "r²SCAN+rVV10 relaxation in a fixed cell, 6 runs (cell with vacuum): from 22 s (24 atoms, 6 k-points, 5 steps) to 6.9 min (72 atoms, 6 k-points, 16 steps) on 16 vCPUs, summing to 11 min.", "r²SCAN+rVV10 single point with band energies, 3 runs (bands at 14 k-points, cell with vacuum): from 68 s (36 atoms, 12 k-points) to 3.4 min (72 atoms, 8 k-points) on 16 vCPUs (AMD EPYC), summing to 6.0 min.", "r²SCAN+rVV10 single point with band energies, 2 runs (12 atoms, bands at 1 k-point): 13 s (45 k-points) and 16 s (36 k-points) on 4 vCPUs (AMD EPYC).", "HSE06 single point with band energies (12 atoms, 45 k-points, bands at 1 k-point): 24 s on 16 vCPUs (AMD EPYC).", "HSE06 single point, 2 runs (cell with vacuum): 32 s (24 atoms, 4 k-points) and 36 s (36 atoms, 2 k-points) on 16 vCPUs (AMD EPYC).", "Together these used 13 vCPU-hours.", "These runs were for 6 cuts of its faces together."]}}